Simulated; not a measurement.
{"formula": "SrGa4", "space_group": "I4/mmm", "property": "electric field gradients and quadrupole couplings", "method": {"name": "r²SCAN", "program": "dft", "known_error": "In our tests on 74 crystals, 83 quadrupole couplings of various elements lay typically 10% from the measured ones, and within 25% four times in five, though small ones can be far off."}, "notes": ["The gradients are for atoms at rest. Vzz is the tensor's principal value of largest size. A coupling is the size of eQVzz/h, for the isotope's tabulated quadrupole moment Q (Stone, IAEA, INDC(NDS)-0833, 2021). A site's number counts its element's sites in the structure's order."], "caution": "Some of these results are doubtful; see the notes after them.", "structure": {"cell": {"a": 4.423, "c": 10.695}, "sites": [["Sr", "2a", 0, 0, 0], ["Ga", "4d", 0, 0.5, 0.25], ["Ga", "4e", 0, 0, 0.3825]], "relaxed_in": "r²SCAN", "starting_structure": "a measured one from the Crystallography Open Database"}, "values": {"sites": {"Sr": {"Vzz_1e21_V_per_m2": 1.85, "asymmetry": 0.0, "isotope": "87Sr", "quadrupole_coupling_size_MHz": 13.6, "highest_NQR_line_MHz": 2.27}, "Ga1": {"Vzz_1e21_V_per_m2": -6.3, "asymmetry": 0.0, "Vzz_axis": "along c", "isotope": "69Ga", "quadrupole_coupling_size_MHz": 26.0, "highest_NQR_line_MHz": 13.0}, "Ga2": {"Vzz_1e21_V_per_m2": -1.92, "asymmetry": 0.0, "Vzz_axis": "along c (towards a neighbouring Ga)", "isotope": "69Ga", "quadrupole_coupling_size_MHz": 7.95, "highest_NQR_line_MHz": 3.97}}}, "ground_state": {"method": "r²SCAN", "program": "dft", "energy_above_hull_meV_per_atom": 0, "magnetic_order": "none"}, "notes_on_the_results": {"notes": ["By Löwdin's projections, Ga1's p orbital along the axis of Vzz holds 0.77 electrons, and the two across it 0.61 each on average; Ga2's p orbital along the axis of Vzz holds 0.75 electrons, and the two across it 0.74 each on average. These counts move charge from anions to cations, so they compare only between sites with like neighbours, and to about 0.03 electron. So small an imbalance says little about the gradient.", "At Sr, a coarser mesh of k-points may change the gradient by up to a quarter, or by 0.04 × 10²¹ V/m² where it is small."]}, "run_times": {"this_property": ["r²SCAN single point with electric field gradients, 2 runs (5 atoms): 8 s (1,728 k-points) and 26 s (4,000 k-points) on 4 vCPUs.", "r²SCAN single point (5 atoms, 864 k-points): 11 s on 4 vCPUs (Intel Xeon).", "Together these used 3.0 vCPU-minutes."]}}